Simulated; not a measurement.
{"conductor": "TiSi2 (C54)", "space_group": "Fddd (70)", "shape": "a free-standing (001) film", "atoms_in_the_bare_cut's_repeat": "Ti8Si16", "cover_on_the_upper_face": "O", "nominal_thickness_nm_at_r²SCAN's_lattice": 1.7, "series": ["The (001) films of TiSi2 (C54), with O on the upper face", "Covers on the 1.70 nm (001) film of TiSi2 (C54)"], "about": "The ballistic conductance counts the channels that are open along the current, with the atoms at rest. It's the most that this perfect periodic structure could pass, with ideal contacts, and isn't a resistivity: a real line conducts far less once it's longer than a mean free path, and roughness can scatter its surface's states most.", "method": "Plane-wave PAW DFT in VASP, in r²SCAN, PBEsol and RPBE, at 450 eV, with the datasets O, Si and Ti_pv, about 13 Å of vacuum and no dipole correction. The structure is r²SCAN's, and in PBEsol and RPBE it's scaled evenly to that method's own bulk volume, without being relaxed again. The self-consistent run, which gives the work function, has a Gaussian smearing of 0.06 eV, and k-points that span 60 Å or more. In its fixed potential we took the bands and their slopes at 240 k-points in r²SCAN. Our own script then continued each level linearly across its cell of that mesh, found the chemical potential at 300 K, and averaged the number of open channels over the electrons' energies. The bulk's values are calculated likewise, along the same direction. The nominal thickness is that of a layer that holds the conductor's atoms at the bulk's mean volume for an atom. The adsorption energy is over the bare film and half of a molecule of O2, at 0 K and with no zero-point energy, so a negative one binds. 1 fΩ m² is 10⁻¹⁵ Ω m², and one quantum is 77.5 µS.", "structure_found_by": "It's a flat cut through the crystal. It keeps r²SCAN's bulk lattice along its plane, in the shortest repeat. PBEsol relaxed all its atoms, both as cut and from a shaken start with no symmetry. The shaken one ended no lower, to within 8 meV, so r²SCAN then relaxed the other. Longer repeats and other packings weren't searched, so it needn't be the lowest form, and a real film might reconstruct or break up. One O atom in each repeat was then set on the upper face at 6 places in turn, and the whole film was shaken and relaxed in PBEsol. Those ended up to 0.87 eV apart, and r²SCAN relaxed the lowest, in any symmetry that it nearly had and that cost it no energy. It did the same for the next that was over 0.02 eV higher, and this is the lower of the two. Other coverages, other orders and starts beneath the face weren't tried. The cover has one atom in each repeat of the bare film, or 5.1 per nm². It's perfectly ordered, so it changes the bands but scatters nothing. Its atoms lie 4.8 Å apart, in rows that are 4.1 Å apart and run at 0° to [1-10] and 60° to [100]. r²SCAN's relaxation has 0.1 eV of smearing, and k-points that span 40 Å or more. With those it also tried a start with parallel moments and one with mixed signs. No moment of 0.1 μB stayed that lowers the cell by 3 meV, so the final runs start with no spin.", "tests": "Our sums gave free electrons' exact conductance within 1% in one, two and three dimensions, but they can miscount at a node or a small gap, usually upwards, unless the mesh there is very fine. Several metals' bulk conductances are within about 1% of those that a second code, our DFT code, gave by another method, and CoSi's and CuAl2's within 3%. A finer mesh moved most tested bulks' by at most about 1%. In seven films, of Cu, Ru, Mo, NiAl, MoP, CoSi and NbAs, a cutoff of 600 eV, 5 Å more vacuum, denser k-points or a finer mesh for the bands moved r²SCAN's conductance by at most 1.1%, its excess energy by 0.4% and its work function by 0.03 eV (0.7%). ", "lab_check": "The conductance hasn't been checked against measurements. The work functions missed our check, on 24 clean faces of ten elements, in films of 1.5 nm or more, against Derry, Kern and Worth's recommended values (as arXiv:1902.07811 quotes them). On average r²SCAN's were 0.28 eV (5.9%) off, PBEsol's 0.20 eV (4.2%) and RPBE's 0.41 eV (8.7%), mostly too low, where our mark was 5%. Their changes between faces were 38 to 43% off, against a mark of 35%, though about 89% had the right sign.", "results": {"r²SCAN": {"ballistic_conductance_along": {"[1-10]": {"in_quanta_of_2e2_over_h_per_nm_of_width": 9.52, "per_area_of_the_cross_section_per_fOhm_m2": 0.433, "the_bulk's_per_fOhm_m2": 0.622, "over_the_bulk's": 0.695, "over_the_bare_film's": 0.929, "quanta_with_the_chemical_potential_shifted_by_eV": {"-0.2": 11.1, "-0.1": 10.3, "+0.1": 9.49, "+0.2": 9.77}, "conductivity_over_the_bulk's_if_all_states_had_one_lifetime": 0.451}, "[100]": {"in_quanta_of_2e2_over_h_per_nm_of_width": 10.9, "per_area_of_the_cross_section_per_fOhm_m2": 0.496, "the_bulk's_per_fOhm_m2": 0.669, "over_the_bulk's": 0.741, "over_the_bare_film's": 0.953, "quanta_with_the_chemical_potential_shifted_by_eV": {"-0.2": 12.3, "-0.1": 11.9, "+0.1": 10.5, "+0.2": 11.0}, "conductivity_over_the_bulk's_if_all_states_had_one_lifetime": 0.511}}, "density_of_states_at_the_chemical_potential_per_eV_and_atom_of_the_conductor": 0.393, "the_bulk's_density_of_states": 0.356, "mean_of_the_two_faces'_work_functions_eV": 3.76, "adsorption_energy_eV_per_atom": -3.69}, "PBEsol": {"lengths_scaled_by": 0.9958, "ballistic_conductance_along": {"[1-10]": {"in_quanta_of_2e2_over_h_per_nm_of_width": 9.63, "per_area_of_the_cross_section_per_fOhm_m2": 0.439, "the_bulk's_per_fOhm_m2": 0.624, "over_the_bulk's": 0.704, "over_the_bare_film's": 0.941, "quanta_with_the_chemical_potential_shifted_by_eV": {"-0.2": 11.0, "-0.1": 10.2, "+0.1": 9.42, "+0.2": 9.39}, "conductivity_over_the_bulk's_if_all_states_had_one_lifetime": 0.443}, "[100]": {"in_quanta_of_2e2_over_h_per_nm_of_width": 11.1, "per_area_of_the_cross_section_per_fOhm_m2": 0.504, "the_bulk's_per_fOhm_m2": 0.672, "over_the_bulk's": 0.75, "over_the_bare_film's": 0.977, "quanta_with_the_chemical_potential_shifted_by_eV": {"-0.2": 12.2, "-0.1": 11.8, "+0.1": 10.4, "+0.2": 10.9}, "conductivity_over_the_bulk's_if_all_states_had_one_lifetime": 0.499}}, "density_of_states_at_the_chemical_potential_per_eV_and_atom_of_the_conductor": 0.448, "the_bulk's_density_of_states": 0.38, "mean_of_the_two_faces'_work_functions_eV": 3.82, "adsorption_energy_eV_per_atom": -3.6}, "RPBE": {"lengths_scaled_by": 1.0101, "ballistic_conductance_along": {"[1-10]": {"in_quanta_of_2e2_over_h_per_nm_of_width": 9.61, "per_area_of_the_cross_section_per_fOhm_m2": 0.432, "the_bulk's_per_fOhm_m2": 0.613, "over_the_bulk's": 0.705, "over_the_bare_film's": 0.915, "quanta_with_the_chemical_potential_shifted_by_eV": {"-0.2": 11.1, "-0.1": 10.3, "+0.1": 9.51, "+0.2": 9.59}, "conductivity_over_the_bulk's_if_all_states_had_one_lifetime": 0.446}, "[100]": {"in_quanta_of_2e2_over_h_per_nm_of_width": 11.1, "per_area_of_the_cross_section_per_fOhm_m2": 0.498, "the_bulk's_per_fOhm_m2": 0.661, "over_the_bulk's": 0.753, "over_the_bare_film's": 0.935, "quanta_with_the_chemical_potential_shifted_by_eV": {"-0.2": 12.2, "-0.1": 11.9, "+0.1": 10.9, "+0.2": 11.2}, "conductivity_over_the_bulk's_if_all_states_had_one_lifetime": 0.511}}, "density_of_states_at_the_chemical_potential_per_eV_and_atom_of_the_conductor": 0.466, "the_bulk's_density_of_states": 0.397, "mean_of_the_two_faces'_work_functions_eV": 3.67, "adsorption_energy_eV_per_atom": -3.15}}, "agreement_on_the_conductance_per_area": {"[1-10]": {"range_across_methods_as_percent_of_their_mean": 2, "it_is": "below the bulk's in every method"}, "[100]": {"range_across_methods_as_percent_of_their_mean": 2, "it_is": "below the bulk's in every method"}}, "inside_the_film": {"about": "In r²SCAN. The shares of the conductance along [1-10] weigh each state by its projections on the atoms' spheres, which favour d orbitals.", "layers": 8, "spacings_of_the_top_layers_in_the_bulk_and_here_A": [[2.131, 2.125], [2.131, 2.143], [2.131, 2.126]], "the_cover": {"atoms_per_nm2": 5.1, "height_over_the_conductor's_highest_atom_A": 0.8, "bonds_within_1.25_times_its_shortest_A": {"Si": [1.76, 1.78]}, "percent_of_the_conductance": 0.8}, "percent_of_the_conductance_by_layer_from_the_top": [["TiSi2", 17.5], ["TiSi2", 11.7], ["TiSi2", 11.3], ["TiSi2", 10.2], ["TiSi2", 10.3], ["TiSi2", 10.7], ["TiSi2", 10.0], ["TiSi2", 17.5]]}, "structure_in_r²SCAN": {"repeat_A": [[4.7607, 0.0, 0.0], [-2.3597, 4.1347, 0.0]], "currents'_directions": {"[1-10]": [1.0, 0.0, 0.0], "[100]": [0.502, 0.865, 0.0]}, "atoms_A": [["Si", 6.04, -3.411, 7.518], ["Si", 3.429, -4.858, 7.518], ["Ti", 5.914, -6.202, 7.503], ["Si", 2.334, -2.733, 9.649], ["Si", 7.135, -5.536, 9.649], ["Ti", 4.734, -4.134, 9.598], ["Si", 4.768, -5.517, 11.776], ["Si", 4.7, -2.752, 11.775], ["Ti", 2.354, -4.134, 11.775], ["Si", 5.891, -4.805, 13.902], ["Si", 3.578, -3.464, 13.901], ["Ti", 3.534, -6.202, 13.894], ["Si", 5.955, -3.461, 16.03], ["Si", 3.51, -4.806, 16.029], ["Ti", 5.913, -6.202, 16.026], ["Si", 2.317, -2.732, 18.153], ["Si", 7.146, -5.527, 18.148], ["Ti", 4.731, -4.131, 18.162], ["Si", 4.758, -5.511, 20.317], ["Si", 4.697, -2.748, 20.291], ["Ti", 2.363, -4.123, 20.286], ["Si", 5.811, -4.61, 22.398], ["Si", 3.621, -3.583, 22.465], ["Ti", 3.45, -6.157, 22.407], ["O", 1.367, 2.145, 23.262]]}, "run_times": ["r²SCAN relaxation of a bulk crystal, in VASP, 2 runs (6 atoms): 101 to 345 s each on 16 vCPUs (AMD EPYC).", "r²SCAN bands of a bulk crystal, in VASP (6 atoms): 865 s on 32 vCPUs (AMD EPYC).", "PBEsol relaxation of a bulk crystal, in VASP, 2 runs (6 atoms): 52 to 232 s each on 16 vCPUs (AMD EPYC).", "PBEsol bands of a bulk crystal, in VASP (6 atoms): 338 s on 32 vCPUs (Intel Xeon).", "RPBE relaxation of a bulk crystal, in VASP, 2 runs (6 atoms): 48 to 154 s each on 16 vCPUs (AMD EPYC).", "RPBE bands of a bulk crystal, in VASP (6 atoms): 447 s on 32 vCPUs (AMD EPYC).", "PBEsol relaxation of a film, in VASP, 10 runs (24 to 25 atoms): 249 to 2,358 s each on 32 vCPUs (AMD EPYC, Intel Xeon).", "r²SCAN relaxation of a film, in VASP, 3 runs (24 to 25 atoms): 2,315 to 3,055 s each on 32 vCPUs (AMD EPYC, Intel Xeon).", "r²SCAN single point of a film, in VASP, 7 runs (24 to 25 atoms): 1,160 to 7,662 s each on 32 vCPUs (AMD EPYC, Intel Xeon).", "r²SCAN bands of a film, in VASP, 2 runs (24 to 25 atoms): 4,171 to 10,144 s each on 32 vCPUs (AMD EPYC, Intel Xeon).", "r²SCAN single point of a bulk crystal, in VASP (6 atoms): 268 s on 16 vCPUs (Intel Xeon).", "PBEsol bands of a film, in VASP, 2 runs (24 to 25 atoms): 1,705 to 1,852 s each on 32 vCPUs (AMD EPYC).", "PBEsol single point of a bulk crystal, in VASP (6 atoms): 182 s on 16 vCPUs (AMD EPYC).", "RPBE bands of a film, in VASP, 2 runs (24 to 25 atoms): 2,421 to 2,831 s each on 32 vCPUs (AMD EPYC, Intel Xeon).", "RPBE single point of a bulk crystal, in VASP (6 atoms): 209 s on 16 vCPUs (AMD EPYC).", "PBEsol relaxation of a film, in VASP, which ended unfinished (25 atoms): 3,357 s on 32 vCPUs (Intel Xeon).", "r²SCAN relaxation of a molecule, in VASP, 2 runs (2 atoms): 24 to 63 s each on 16 vCPUs (AMD EPYC).", "r²SCAN single point of a molecule, in VASP (2 atoms): 34 s on 16 vCPUs (AMD EPYC).", "PBEsol single point of a film, in VASP (24 atoms): 714 s on 32 vCPUs (AMD EPYC).", "PBEsol relaxation of a molecule, in VASP, 2 runs (2 atoms): 14 to 30 s each on 16 vCPUs (AMD EPYC).", "PBEsol single point of a molecule, in VASP (2 atoms): 14 s on 16 vCPUs (AMD EPYC).", "RPBE single point of a film, in VASP (24 atoms): 932 s on 32 vCPUs (AMD EPYC).", "RPBE relaxation of a molecule, in VASP, 2 runs (2 atoms): 17 to 28 s each on 16 vCPUs (AMD EPYC).", "RPBE single point of a molecule, in VASP (2 atoms): 13 s on 16 vCPUs (AMD EPYC)."]}